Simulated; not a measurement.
{"formula": "La8GeP3Te4", "space_group": "R-3m", "property": "Bader charges", "method": {"name": "r²SCAN+rVV10, with Bader's analysis of the density", "program": "our DFT code", "known_error": "In our tests on over 100 crystals, our DFT code's and VASP's mean charges of an element differed by 0.01 e in the median, and by about 0.3 e at most, in perchlorates, where our DFT code's match a calculation with all the electrons."}, "notes": ["A Bader charge is not an oxidation state: in a salt it's usually smaller, and in an alloy it also counts how the atoms share the space.", "Our own script averages the atoms' charges, and gives any maximum of the density on a bond between two like atoms of a non-metal or metalloid to those atoms.", "Electrons between the atoms, as in an electride, count as an atom's unless the density has a maximum there.", "The values leave out spin–orbit coupling."], "values": {"mean_charges_e": {"La": 1.6, "Ge": -1.9, "P": -1.85, "Te": -1.33}, "mean_basin_volumes_Å3": {"La": 23.7, "Ge": 36.3, "P": 33.8, "Te": 42.2}}, "structure": {"cell": {"a": 8.786, "c": 22.233}, "sites": [["La", "6c", 0, 0, 0.2606], ["La", "18h", 0.1658, 0.8342, 0.593], ["Ge", "3a", 0, 0, 0], ["P", "9e", 0.5, 0, 0], ["Te", "3b", 0, 0, 0.5], ["Te", "9d", 0.5, 0, 0.5]], "relaxed_in": "r²SCAN+rVV10", "starting_structure": "a calculated one from the Alexandria database"}, "ground_state": {"method": "r²SCAN+rVV10", "program": "our DFT code", "energy_above_hull_meV_per_atom": 0, "magnetic_order": "none"}, "run_times": {"this_property": ["Our DFT code, r²SCAN+rVV10 single point with Bader charges (16 atoms, 432 k-points): 37 s on 16 vCPUs (AMD EPYC)."]}}